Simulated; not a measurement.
{"subject": "A step of wet etching: the Si–Cl bond of Si(SiH₃)₃–Cl, attacked in water by H₃O⁺ (hydrolysis), with 1 further water molecule", "context": "The cluster is a free molecule that stands for one site of silicon after a halogen's etch, with no lattice to hold it. The etchant is met in acid baths. Clusters and etchants are crossed systematically, so this needn't be a workable etch, and one step's rate isn't a film's etch rate.", "cluster_smiles": "[SiH3][Si:1]([SiH3])([SiH3])[Cl:2]", "etchant_smiles": "[OH3+:3]", "numbered_atoms": "1 is the centre, 2 leaves it, and 3 or an atom like it attacks. Protons on N, O, S and halogens are free to move, so the names are of the starting forms.", "total_charge": 1, "method": {"search": "A learned potential (OrbMol-v2), with a correction for the solvent that we fitted to DFT, searched at random for the complexes, intermediates and saddles, with protons passing directly or by way of the other molecules. It kept only paths on which the named etchant breaks the named bond, though a water may bind the centre too, and which leave the cluster's other bonds whole. So an attack by another of the molecules, on another bond or on a capping group may be faster. Most of that search ran on a quicker network that we taught to copy the potential, which then refined the lowest. All structures are closed shells, so no path by way of radicals, or of the solid's own electrons and holes, was searched.", "structures_and_vibrations": "B3LYP-D4 in PySCF, in a C-PCM continuum of water with SMD's radii (but at least 2 Å for metals), then converged the lowest candidates, followed each saddle downhill to both its ends by relaxations in short steps, and gave the vibrations, by differences of its forces. Its basis is def2-SVP on H to F, and def2-TZVP on heavier atoms without the main groups' f functions, with diffuse functions on N, chalcogens and halogens. Every structure, vibration and energy here is from DFT or beyond. ", "energies": "Final energies are single points by PySCF, in the def2-TZVPD basis with density fitting, in SMD's continuum of water at 25 °C, with SMD18's radii for Br and I and at least 2 Å for each metal. Elements past Kr have def2's scalar-relativistic core potentials, and there is no other relativity, no spin–orbit coupling and no counterpoise correction. The second continuum is C-PCM, with 1.2 times the van der Waals radii (1.32 Å for H, and at least 2.4 Å for metals) and no surface tensions. The values in a vacuum are on the same structures. There most ions with two or more negative charges don't bind their last electrons, which only the basis holds in. CCSD(T) is a composite estimate of its basis limit in a vacuum, with ωB97M-V's solvation energy added: Hartree–Fock in quadruple zeta, MP2's correlation extrapolated from triple and quadruple zeta (both by PySCF), and Psi4's DLPNO-CCSD(T) less its local MP2 in triple zeta, with its normal cut-offs, but for a tight one on pairs and looser ones on triples. The bases are jun-cc-pV(n+d)Z for H, B to F and Al to Cl, cc-pwCVnZ for the d block, and aug-cc-pwCVnZ less its highest diffuse shell for the heavier p block, with core potentials from Cu on. The d block's outer cores and the heavier p block's d shells are correlated, and other cores are frozen. On 14 small reactions of ours, the local approximation was 0.014 eV (0.6% of their mean size) from canonical CCSD(T) on average, and at most 0.04 eV (3%), and bound every complex a little too weakly.", "charges_and_bond_orders": "Charges, Wiberg's bond orders (both in intrinsic atomic orbitals) and frontier levels are ωB97M-V's in SMD. Atoms are numbered by their lines in that point's own structure, and angles are in degrees.", "free_energies": "A free energy adds to each method's energy the zero-point and thermal terms of a rigid rotor and harmonic oscillator, with Grimme's free-rotor entropy for soft modes, at 1 mol/L. Each state is the lowest arrangement that was found for it, with no symmetry number or entropy of conformers, so values are for one bond. Changes of conformer and of hydrogen bonds, the moves of protons away from an intermediate's centre or within the reactants' and products' complexes, and a metal's uptake of water are all taken to be fast.", "barriers_and_rates": "The barrier is the largest rise in free energy along the path, from the separate reactants, their complex, or any intermediate that is reached before that rise's top. B3LYP-D4, with estimated thermal terms, judges which minima off the path are so reached. But where such a minimum seemed deep enough to raise the barrier, and its way in lay within about 30 kJ/mol of that top, ωB97M-V at 25 °C settles it for all methods. Every method's barrier is along the path that is lowest by ωB97M-V, which needn't be its own lowest. Rates are Eyring's, with no tunnelling or recrossing. The continuum is that of pure water at 25 °C at every temperature, which is a rough stand-in for a hot or concentrated bath, and its own entropy is counted in the energy. Bringing molecules together costs a gas's entropy here, so a barrier from the separate reactants probably grows too fast with temperature, by roughly 15 kJ/mol in 100 K, and these rates give no reliable activation energy."}, "known_errors": "These calculations missed their check against measurements, in every method. On 31 measured rates of molecules in water, ωB97M-V's barriers are 13 kJ/mol (17%) off on average, which is over a hundredfold in rate. It orders 49 of 53 clearly different pairs of molecules' rates rightly, but its differences are about as far off as the measured ones are large. Against 19 etch rates of Si, Ge and their compounds, each taken as one site's barrier, it's 27 kJ/mol (30%) off, and orders only 16 of 21 clear pairs rightly, so it doesn't predict selectivities. Its 22 activation energies are 30 kJ/mol (51%) too low on average. No molecule tested an oxidation, fluoride's attack on Si, or any bond of Si or Ge but Si–O, and nothing tested HfO₂, ZrO₂, a low-k film or any III–V compound but AlN. The continuum alone hydrates a small ion too weakly, so with few waters the separate reactants lie too high, by tens of kJ/mol where there are none, and the levels above them are too low. The barrier can still be much higher, with so little water to carry a proton or hydrate the group that leaves. Water's own path also runs in such a bath, so a barrier above water's doesn't mean that this etchant slows the step. In our own tests, three new searches in place of the one, with an earlier and less thorough way of following them up, moved 102 barriers by 4 kJ/mol (6%) on average, 13 of them by over 10, and by at most 26. Converging and vibrating the structures again in a triple-zeta basis on every atom moved 21 smaller cases' barriers by 1.2 kJ/mol (1.4%) on average, and by at most 4. The forces leave out the grid's response. Adding it, on a finer grid, moved 34 structures' free energies by 0.3 kJ/mol on average (0.4% of a typical barrier), and by at most 3.", "separate_reactants": {"about": "The zero of every level is the cluster alone at 1 mol/L, and the etchant together with its waters at 1 mol/L, each in the continuum.", "cluster": {"centre": "Si2", "centre's_charge": 0.22, "centre's_neighbours": [{"atoms": "Si2–Cl5", "group": "Cl, which leaves", "length_ang": 2.128, "bond_order": 0.82, "charge": -0.38, "hydrogen_bonds_accepted": 0}, {"atoms": "Si2–Si1", "group": "SiH₃", "length_ang": 2.348, "bond_order": 0.97, "charge": 0.42, "angle_from_the_leaving_atom": 107}, {"atoms": "Si2–Si3", "group": "SiH₃", "length_ang": 2.348, "bond_order": 0.97, "charge": 0.41, "angle_from_the_leaving_atom": 106}, {"atoms": "Si2–Si4", "group": "SiH₃", "length_ang": 2.348, "bond_order": 0.97, "charge": 0.42, "angle_from_the_leaving_atom": 107}], "highest_filled_eV": -9.617, "lowest_empty_eV": 0.582}, "etchant_with_its_waters": {"molecules": "H₃O⁺ + H₂O", "highest_filled_eV": -13.067}}, "mechanism": "direct: no adduct of the new group was found to lie on the path", "lowest_path_found": [{"point": "the reactants' complex", "molecules": "Si₄H₉Cl + H₃O⁺ + H₂O", "free_energy_at_25_C_kJ_per_mol": {"ωB97M-V": 35.5, "PBE0-D3(BJ)": 30.8, "r²SCAN-D4": 35.8, "LC-ωPBE-D3(BJ)": 34.3, "CCSD(T)": 36.9, "ωB97M-V in C-PCM": 36.8}, "energy_without_thermal_terms_by_ωB97M-V_kJ_per_mol": -11.4, "centre": "Si2", "centre's_charge": 0.21, "centre's_neighbours": [{"atoms": "Si2–Cl5", "group": "Cl, which leaves", "length_ang": 2.147, "bond_order": 0.79, "charge": -0.36, "hydrogen_bonds_accepted": 1}, {"atoms": "Si2–Si1", "group": "SiH₃", "length_ang": 2.349, "bond_order": 0.97, "charge": 0.42, "angle_from_the_leaving_atom": 106}, {"atoms": "Si2–Si3", "group": "SiH₃", "length_ang": 2.349, "bond_order": 0.97, "charge": 0.42, "angle_from_the_leaving_atom": 106}, {"atoms": "Si2–Si4", "group": "SiH₃", "length_ang": 2.349, "bond_order": 0.97, "charge": 0.43, "angle_from_the_leaving_atom": 105}]}, {"point": "held point 1", "what": "No lower saddle was found for this part, in which Si2–O7 forms and Si2–Cl5 breaks. In its place this is the structure relaxed with Si2–Cl5 held apart, from which DFT falls to the bonded side when it's let go.", "force_left_on_that_bond_eV_per_ang": 0.09, "free_energy_at_25_C_kJ_per_mol": {"ωB97M-V": 116.0, "PBE0-D3(BJ)": 120.1, "r²SCAN-D4": 120.9, "LC-ωPBE-D3(BJ)": 119.0, "CCSD(T)": 123.1, "ωB97M-V in C-PCM": 120.3}, "energy_without_thermal_terms_by_ωB97M-V_kJ_per_mol": 65.5, "centre": "Si2", "centre's_charge": 0.37, "centre's_neighbours": [{"atoms": "Si2–Cl5", "group": "Cl, which leaves", "length_ang": 4.127, "bond_order": 0, "charge": -0.64, "hydrogen_bonds_accepted": 1}, {"atoms": "Si2–Si1", "group": "SiH₃", "length_ang": 2.355, "bond_order": 0.97, "charge": 0.43, "angle_from_the_leaving_atom": 64}, {"atoms": "Si2–Si3", "group": "SiH₃", "length_ang": 2.353, "bond_order": 0.98, "charge": 0.43, "angle_from_the_leaving_atom": 110}, {"atoms": "Si2–Si4", "group": "SiH₃", "length_ang": 2.355, "bond_order": 0.98, "charge": 0.44, "angle_from_the_leaving_atom": 65}, {"atoms": "Si2–O7", "group": "OH₂", "length_ang": 1.842, "bond_order": 0.53, "charge": -0.64, "hydrogen_bonds_accepted": 0, "angle_from_the_leaving_atom": 148}], "other_imaginary_modes_counted_as_real_per_cm": ["19i"]}, {"point": "the products' complex", "molecules": "Si₄H₁₀O + HCl + H₃O⁺", "free_energy_at_25_C_kJ_per_mol": {"ωB97M-V": 78.5, "PBE0-D3(BJ)": 80.4, "r²SCAN-D4": 80.6, "LC-ωPBE-D3(BJ)": 77.3, "CCSD(T)": 78.2, "ωB97M-V in C-PCM": 79.5}, "energy_without_thermal_terms_by_ωB97M-V_kJ_per_mol": 33.2, "centre": "Si2", "centre's_charge": 0.43, "centre's_neighbours": [{"atoms": "Si2–Cl5", "group": "ClH, which leaves", "length_ang": 4.183, "bond_order": 0, "charge": -0.28, "hydrogen_bonds_accepted": 0}, {"atoms": "Si2–Si1", "group": "SiH₃", "length_ang": 2.353, "bond_order": 0.97, "charge": 0.4}, {"atoms": "Si2–Si3", "group": "SiH₃", "length_ang": 2.353, "bond_order": 0.97, "charge": 0.4}, {"atoms": "Si2–Si4", "group": "SiH₃", "length_ang": 2.35, "bond_order": 0.98, "charge": 0.41}, {"atoms": "Si2–O7", "group": "OH", "length_ang": 1.737, "bond_order": 0.65, "charge": -0.79, "hydrogen_bonds_accepted": 2}], "imaginary_modes_counted_as_real_per_cm": ["130i", "12i"]}], "barrier": {"at_25_C_kJ_per_mol": {"ωB97M-V": 116.0, "PBE0-D3(BJ)": 120.1, "r²SCAN-D4": 120.9, "LC-ωPBE-D3(BJ)": 119.0, "CCSD(T)": 123.1, "ωB97M-V in C-PCM": 120.3}, "range_over_the_methods_kJ_per_mol": 7.1, "that_range_as_percent_of_ωB97M-V's_barrier": 6, "by_ωB97M-V_it_runs": "from the separate reactants to held point 1", "its_parts_by_ωB97M-V_kJ_per_mol": {"energy_in_a_vacuum": 85.7, "the_continuum": -20.2, "zero_point_energy": 6.0, "thermal_enthalpy": -0.5, "minus_T_times_entropy": 45.0}, "the_same_rise_by_the_structures'_B3LYP-D4_kJ_per_mol": 119.7}, "rates": [{"celsius": 25, "barrier_by_ωB97M-V_kJ_per_mol": 116.0, "log10_of_the_rate_per_second_with_1_mol_per_L_of_etchant": {"ωB97M-V": -7.5, "PBE0-D3(BJ)": -8.2, "r²SCAN-D4": -8.4, "LC-ωPBE-D3(BJ)": -8.1, "CCSD(T)": -8.8, "ωB97M-V in C-PCM": -8.3}, "log10_of_the_dilute_rate_constant_from_the_separate_reactants_by_ωB97M-V_L_per_mol_s": -7.5}, {"celsius": 80, "barrier_by_ωB97M-V_kJ_per_mol": 124.4, "log10_of_the_rate_per_second_with_1_mol_per_L_of_etchant": {"ωB97M-V": -5.5, "PBE0-D3(BJ)": -6.1, "r²SCAN-D4": -6.3, "LC-ωPBE-D3(BJ)": -6.0, "CCSD(T)": -6.6, "ωB97M-V in C-PCM": -6.2}}, {"celsius": 160, "barrier_by_ωB97M-V_kJ_per_mol": 136.6, "log10_of_the_rate_per_second_with_1_mol_per_L_of_etchant": {"ωB97M-V": -3.5, "PBE0-D3(BJ)": -4.0, "r²SCAN-D4": -4.1, "LC-ωPBE-D3(BJ)": -3.9, "CCSD(T)": -4.4, "ωB97M-V in C-PCM": -4.0}}], "net_reaction": {"about": "That bond's reaction with the neutral reagent, between separate molecules in the continuum with no explicit water, each at 1 mol/L but for water, which is pure. Against eight measured equilibria, ωB97M-V's net reactions are 28 kJ/mol (109%) too favourable for the four in which HF replaces a borate's OH, and 6 (47%) off on average for the rest.", "smiles": "O + [SiH3][Si]([SiH3])([SiH3])Cl >> Cl + O[Si]([SiH3])([SiH3])[SiH3]", "free_energy_at_25_C_kJ_per_mol": {"ωB97M-V": 22.1, "PBE0-D3(BJ)": 27.0, "r²SCAN-D4": 20.6, "LC-ωPBE-D3(BJ)": 23.1, "CCSD(T)": 24.1, "ωB97M-V in C-PCM": 15.8}, "energy_without_thermal_terms_by_ωB97M-V_kJ_per_mol": 36.6}, "other_saddles_or_held_points": {"about": "These are the structures' own B3LYP-D4 energies, with no thermal terms, above the reactants' complex. None is on the paths above.", "list": [{"between": ["the products' complex", "an adduct"], "is_a_saddle": true, "energy_kJ_per_mol": 75.8, "changing_bonds_ang": ["Si–Cl 3.73", "Cl–H 1.61", "O–H 1.17"]}]}, "starts_in_the_search": 12472, "doubts": ["Some of these results are doubtful; see the notes after them."], "series": ["Si–Cl, with H or SiH₃ on the centre, in which what changes is the number of SiH₃ groups on the centre", "Si(SiH₃)₃–Cl with each etchant"], "structures_ang": {"the separate cluster": ["Si 0.657 1.879 1.065", "Si -0.379 0.236 -0.254", "Si 1.070 -0.647 -1.876", "Si -1.388 -1.443 1.040", "Cl -1.948 1.209 -1.313", "H -0.328 2.460 2.014", "H 1.196 2.957 0.197", "H 1.770 1.257 1.828", "H 1.616 0.451 -2.715", "H 2.188 -1.349 -1.195", "H 0.336 -1.608 -2.739", "H -2.103 -2.399 0.157", "H -0.334 -2.166 1.799", "H -2.352 -0.836 1.992"], "the reactants' complex": ["Si 1.346 -0.385 -1.677", "Si 0.771 -0.830 0.556", "Si 0.335 1.097 1.826", "Si 2.298 -2.270 1.611", "Cl -1.075 -1.923 0.486", "O -3.076 0.193 -1.074", "O -1.980 2.279 -1.612", "H 2.614 0.388 -1.698", "H 0.272 0.405 -2.331", "H 1.528 -1.666 -2.406", "H -0.713 1.917 1.167", "H 1.587 1.888 1.937", "H -0.129 0.701 3.180", "H 2.437 -3.517 0.817", "H 1.809 -2.601 2.974", "H 3.613 -1.587 1.705", "H -3.822 0.361 -0.469", "H -2.472 -0.423 -0.608", "H -2.527 1.196 -1.312", "H -1.555 2.660 -0.822", "H -1.261 2.117 -2.250"], "held point 1": ["Si 2.258 -0.818 -0.252", "Si 0.476 0.718 -0.353", "Si -1.049 0.260 -2.086", "Si -0.565 1.410 1.643", "Cl 0.226 -2.170 2.585", "O -2.029 -2.380 0.957", "O 1.248 2.283 -0.941", "H 2.999 -0.699 1.024", "H 1.724 -2.185 -0.444", "H 3.160 -0.475 -1.385", "H -2.134 1.272 -2.090", "H -0.335 0.268 -3.387", "H -1.605 -1.089 -1.817", "H -1.028 2.804 1.420", "H 0.374 1.366 2.787", "H -1.733 0.527 1.867", "H -2.523 -1.538 0.980", "H -1.093 -2.283 1.613", "H -1.758 -2.517 0.028", "H 1.686 2.341 -1.814", "H 1.701 2.905 -0.336"], "the products' complex": ["Si 0.764 -2.686 -0.473", "Si -0.011 -0.465 -0.482", "Si -1.808 -0.157 -1.970", "Si 1.716 1.076 -0.886", "Cl 1.708 -0.259 3.325", "O -1.134 2.257 1.842", "O -0.568 -0.086 1.119", "H 1.225 -3.029 -1.843", "H -0.334 -3.606 -0.077", "H 1.893 -2.833 0.482", "H -2.278 1.251 -1.915", "H -2.932 -1.059 -1.605", "H -1.353 -0.473 -3.348", "H 2.201 0.857 -2.273", "H 2.834 0.871 0.069", "H 1.203 2.463 -0.753", "H -0.338 2.642 2.261", "H 0.731 -0.191 2.454", "H -1.348 2.808 1.062", "H -1.261 -0.663 1.488", "H -0.909 1.280 1.523"]}, "notes_on_the_results": {"doubts": ["For the products' complex: a further imaginary mode of 130i cm⁻¹ remained, though it was pushed along that mode and relaxed again.", "The highest point of the climb is held point 1, and no saddle, so the barrier is only a rough one."]}, "run_times": ["search by a learned potential (OrbMol-v2) plus a model of solvation, 3 runs (14 to 21 atoms): 21 to 1,112 s each on 16 vCPUs (AMD EPYC, Intel Xeon).", "convergence of saddles, with the descents to their ends, by B3LYP-D4 in C-PCM water, in PySCF, 5 runs (21 atoms): 196 to 926 s each on 8 vCPUs (AMD EPYC).", "relaxation of the lowest candidates by B3LYP-D4 in C-PCM water, in PySCF, 3 runs (21 atoms): 222 to 443 s each on 8 vCPUs (AMD EPYC).", "vibrations by B3LYP-D4 in C-PCM water, in PySCF, 5 runs (14 to 21 atoms): 125 to 467 s each on 16 vCPUs (AMD EPYC).", "relaxation of the lowest candidates by B3LYP-D4 in C-PCM water, in PySCF, 5 runs (2 to 15 atoms): 15 to 36 s each on 4 vCPUs (AMD EPYC).", "search by a learned potential (OrbMol-v2) plus a model of solvation, 3 runs (2 to 7 atoms): 9 to 29 s each on 4 vCPUs (AMD EPYC).", "vibrations by B3LYP-D4 in C-PCM water, in PySCF, 3 runs (2 to 7 atoms): 7 to 29 s each on 4 vCPUs (AMD EPYC).", "def2-TZVPD single points in PySCF, in four functionals in SMD water, and in ωB97M-V also in C-PCM and a vacuum, 8 runs (2 to 21 atoms): 9 to 481 s each on 4 vCPUs (AMD EPYC, Intel Xeon)."]}